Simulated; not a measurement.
{"formula": "Mg2Pd3Zn", "space_group": "Cmmm", "property": "relaxed structure and formation energy", "method": {"name": "r²SCAN", "program": "dft", "known_error": "On alloys and other crystals with few anions or none in our tests, it missed measured formation enthalpies by 0.05 eV per atom and volumes by 1.5% on average. Its competing phases and elements may have used any of our builds. Put on one zero, their energies agreed within 0.13 meV per atom in nine of ten, but about one magnetic run in fifty ended in another state."}, "notes": ["DFT took every step of the relaxation. No distortion of lower symmetry was looked for, except any that an order of spins or orbitals brings, so the crystal may be unstable against one.", "The hull is built from a list of measured and predicted phases of these elements, in the same method. Most of those were relaxed by a learned potential and then loosely by DFT, which in a few left the potential's cell as it was.", "In our tests the cohesive energies of 22 transition metals missed by 0.4 eV per atom on average, and a compound carries its elements' errors in proportion.", "The states at the Fermi level are averaged over about 0.1 eV.", "A label such as Mg1 counts that element's sites, in the structure's order.", "The formation energy is relative to hcp Mg, fcc Pd (ferromagnetic in r²SCAN, unlike the real metal; the moments lower that metal by about 10 meV per Pd atom) and hcp Zn.", "Our list of phases has no other structure of this formula, so none was compared."], "caution": "Some of these results are doubtful; see the notes after them.", "structure": {"cell": {"a": 4.219, "b": 12.654, "c": 6.76}, "sites": [["Mg", "2a", 0, 0, 0], ["Mg", "2d", 0, 0, 0.5], ["Mg", "4i", 0, 0.3336, 0], ["Pd", "4l", 0, 0.5, 0.2571], ["Pd", "8n", 0, 0.1691, 0.2617], ["Zn", "4j", 0, 0.3343, 0.5]], "relaxed_in": "r²SCAN", "before_relaxation": {"source": "a calculated one from the Alexandria database", "space_group": "Cmmm", "cell": {"a": 4.268, "b": 12.774, "c": 6.81}, "sites": [["Mg", "2a", 0, 0, 0], ["Mg", "2d", 0, 0, 0.5], ["Mg", "4i", 0, 0.3337, 0], ["Pd", "4l", 0, 0.5, 0.2558], ["Pd", "8n", 0, 0.1688, 0.2594], ["Zn", "4j", 0, 0.3342, 0.5]]}}, "values": {"formation_energy_eV_per_atom": -0.68, "energy_above_hull_meV_per_atom": 6, "cohesive_energy_eV_per_atom": 3.55, "band_gap_eV": 0.0, "states_at_fermi_level_per_eV_per_atom": 0.24, "unenhanced_sommerfeld_coefficient_mJ_per_K2_per_mol_of_atoms": 0.57, "density_g_per_cm3": 7.97, "volume_Å3_per_atom": 15.04, "magnetic_order": "none", "dimensions_of_bonding": 3, "is_polar": false, "nearest_neighbours_Å": {"Pd–Zn": 2.64, "Mg–Pd": 2.67}, "neighbours": {"Mg1": "8 Pd (4 at 2.73 and 4 at 2.78 Å) and 4 Mg at 2.98 Å", "Mg2": "8 Pd (4 at 2.67 and 4 at 2.68 Å) and 4 Zn at 2.97 Å", "Mg3": "8 Pd (4 at 2.73 and 4 at 2.75 Å) and 4 Mg (2 at 2.98 and 2 at 2.99 Å)", "Pd1": "2 Zn at 2.66 Å, 6 Mg (2 at 2.67 and 4 at 2.73 Å) and 4 Pd at 3.00 Å", "Pd2": "3 Zn (1 at 2.64 and 2 at 2.65 Å), 5 Mg at 2.68 to 2.78 Å and 4 Pd (2 at 2.94 and 2 at 3.00 Å)", "Zn": "8 Pd (2 at 2.64, 4 at 2.65 and 2 at 2.66 Å), 2 Mg at 2.97 Å and 2 Zn at 3.00 Å"}, "lowest_mixture_of_other_formulas": [{"formula": "MgPd2Zn", "space_group": "P4/mmm", "share_of_atoms": 0.667, "formation_energy_eV_per_atom": -0.67, "structure_is_from": "OQMD"}, {"formula": "MgPd", "space_group": "Pm-3m", "share_of_atoms": 0.333, "formation_energy_eV_per_atom": -0.717, "structure_is_from": "the Materials Project"}], "energy_above_that_mixture_meV_per_atom": 6}, "notes_on_the_results": {"notes": ["Started from a learned potential's guess instead, DFT relaxes the crystal into another form, which isn't clearly lower.", "The relaxed crystal is itself among the listed phases, one from Alexandria.", "No lower state came from starting with parallel spins."]}, "run_times": {"relaxation_and_ground_state": ["The learned potential PET-MAD, first guess at the structure, which DFT may not use (12 atoms): 13 s on 4 vCPUs (AMD EPYC).", "r²SCAN single point, 10 runs (12 atoms): from 9 s (200 k-points, light settings) to 24 s (480 k-points) on 4 vCPUs (AMD EPYC), summing to 2.7 min.", "r²SCAN relaxation, 3 runs (12 atoms): from 13 s (192 k-points, 5 steps) to 18 s (480 k-points, 5 steps) on 16 vCPUs (AMD EPYC), summing to 45 s.", "r²SCAN relaxation (12 atoms, 96 k-points, 5 steps): 23 s on 4 vCPUs (AMD EPYC).", "r²SCAN single point with band energies (12 atoms, 240 k-points, bands at 204 k-points): 18 s on 16 vCPUs (AMD EPYC).", "Together these used 30 vCPU-minutes."]}}